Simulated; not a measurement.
{"formula": "BaSi2", "space_group": "Pnma", "property": "point defect", "of": {"defect": "Si vacancy", "site": ["Si", "4c", 0.4141, 0.25, 0.5897]}, "method": {"name": "r²SCAN supercell at one k-point, searched from several starting structures in PBEsol, corrected for its size, and set against HSE06's band edges", "program": "VASP 6.6.1, with our DFT code for the band edges and the permittivity, and pydefect 0.10.1 for the correction", "known_error": "This sort of defect wasn't checked systematically, but donors' levels deeper than 0.1 eV were 0.4 eV from measured ones on average, and anion vacancies' 0.6 eV; formation energies were 0.5 eV off for Schottky and Frenkel pairs, nearly all in halides, and a like calculation of neutral oxygen vacancies was 0.8 eV off."}, "caution": "Some of these results are doubtful; see the notes after them.", "structure": {"cell": {"a": 9.019, "b": 6.762, "c": 11.604}, "sites": [["Ba", "4c", 0.0142, 0.25, 0.1922], ["Ba", "4c", 0.3418, 0.25, 0.9047], ["Si", "4c", 0.1981, 0.25, 0.4668], ["Si", "4c", 0.4141, 0.25, 0.5897], ["Si", "8d", 0.1948, 0.0733, 0.6446]], "relaxed_in": "r²SCAN", "starting_structure": "a measured one from the Crystallography Open Database"}, "values": {"host_band_gap_eV": 1.28, "stable_charges": [2, 1, 0], "transition_levels": [{"charges": "+2/+1", "above_valence_band_eV": 0.26, "below_conduction_band_eV": 1.02}, {"charges": "+1/0", "above_valence_band_eV": 0.56, "below_conduction_band_eV": 0.72}], "formation_energy_with_fermi_level_at_valence_band_top_eV": {"+2": 0.14, "+1": 0.4, "0": 0.95, "-2": 3.68}, "formation_energy_with_fermi_level_in_mid_gap_eV": 0.95, "growth_for_these_energies": {"favours_the_defect": "most", "chemical_potentials_from_elements_at_0_K_eV": {"Si": -0.26}, "in_equilibrium_with": ["solid Ba₃Si₄ from the Materials Project"]}, "opposite_growth": {"chemical_potentials_from_elements_at_0_K_eV": {"Si": 0.0}, "in_equilibrium_with": ["elemental Si"], "adds_to_formation_energy_eV": 0.26}, "unpaired_electrons": {"+2": 0, "+1": 1, "0": 2}, "capture_of_a_carrier": {"charge_before": 1, "captures": "electron", "zero_phonon_line_eV": 0.73, "relaxation_energy_eV": 0.2, "mean_phonon_energy_meV": 31, "huang_rhys_factor": 6.3, "classical_barrier_to_nonradiative_capture_eV": 0.36, "emission_peak_if_radiative_eV": 0.53, "emission_width_at_300_K_eV": 0.25}}, "ground_state": {"method": "r²SCAN", "program": "our DFT code", "energy_above_hull_meV_per_atom": 0, "magnetic_order": "none"}, "notes_on_the_results": {"notes": ["Charges from +2 to −2 were calculated, in a supercell of 48 atoms whose images lie 11.3 Å apart. There, at one mean-value k-point, away from Γ, VASP relaxed 14 defect structures with PBEsol, and then, with r²SCAN, the best at each charge that the defect held. A relaxation stops, often at its first step in the second functional, once it is predicted to gain under 4 meV more in the first or 8 meV in the second, and that gain is counted. One that runs out of steps may have up to 50 meV left. The size correction (after Kumagai and Oba) uses a static permittivity of 16.7 to 17.9 by axis. Of three sites it is on the one that is lowest at a charge of 0, by 0.09 and 0.14 eV in PBEsol. Its other charges were started only there, and on another site its levels may differ.", "Aligned by the mean electrostatic potential, HSE06's valence-band top lies 0.19 eV below r²SCAN's, and its conduction-band bottom 0.08 eV above r²SCAN's, whose gap is 1.01 eV with the supercell's settings. Unless it is said below, a deep level stays put while those edges move, so its depth changes by that edge's shift.", "No negative state was found to be stable in the gap (though the crossing (0/−2) lies only 0.08 eV inside the conduction band).", "At a charge of 0, with two unpaired electrons and 63% of the atoms' spin on three Si and one Ba, its 3 nearest Si (at first 2.40 Å away) move by up to 0.1 Å outwards and 0.2 Å inwards. At a charge of +1, with one unpaired electron and 55% of the atoms' spin on two Si, its 3 nearest Si (at first 2.40 Å away) move by up to 0.2 Å outwards and 0.3 Å inwards. At a charge of +2, its 3 nearest Si (at first 2.40 Å away) move by up to 0.2 Å outwards and 0.2 Å inwards.", "At a charge of +1 the defect can capture an electron from the conduction-band bottom, which frees 0.73 eV. The atoms then move, by 2.9 amu^½ Å in mass-weighted distance, and give 0.20 eV to phonons, so the emission peaks at 0.53 eV. Of that relaxation, 0.07 eV is the correction for the cell's size, mostly for the ions' polarisation beyond it. The motion and its forces are only those within the cell. By the forces that set off that motion, the phonons' mean energy is 31 meV, and so the Huang–Rhys factor is 6.3. That makes the band 0.18 eV wide at half its height in the cold, and 0.25 eV at 300 K. The two states' parabolas cross 0.36 eV up, which is the classical barrier to capture without light. Any error in HSE06's gap passes into these energies. Stiff modes rule the phonons' mean energy, so the Huang–Rhys factor is a lower bound. In our tests in GaN, this method's emission peaks were 0.15 to 0.9 eV too low.", "That near the valence-band top, and at so high a charge, (+2/+1) may not lie in the gap at all, given the error of the correction for the cell's size.", "These further numbers aren't settled. A state at a charge of −1 isn't counted, since a carrier is too loosely held for this method to be trusted on its energy. If it is counted, then by r²SCAN's own states, at +2, +1, 0, −1 and −2, (0/−1) lies 0.03 eV below the conduction-band bottom. A carrier in a wide orbital is counted from its band edge there, and moves with it from r²SCAN to HSE06. The energy of so spread an electron depends on the cell. At its one k-point, the perfect crystal's lowest empty level lies 0.18 eV above the conduction-band bottom.", "At a charge of −2, where it isn't stable, the last carriers may be the band's own, which only so small a cell holds near the defect. Each charge's spin was chosen at a k-point that splits degenerate levels, and in PBEsol unless another came close there, so a higher one may be the true one.", "The remaining notes are on the crystal's structure and ground state.", "The crystal's relaxation moved far from the starting structure.", "At its size, the gap in r²SCAN is typically 20 to 40% too narrow, by our tests, and can be under half the real one."]}, "run_times": {"this_property": ["Our DFT code, r²SCAN single point (24 atoms, 18 k-points): 18 s on 4 vCPUs (AMD EPYC).", "Our DFT code, HSE06 single point with band energies (24 atoms, 18 k-points, bands at 2 k-points): 2.4 min on 32 vCPUs (AMD EPYC).", "Our DFT code, r²SCAN single point with band energies (24 atoms, 32 k-points, bands at 4 k-points): 31 s on 4 vCPUs (AMD EPYC).", "Our DFT code, r²SCAN DFPT Γ-point phonons, permittivity and Born charges with their ground state (24 atoms, 36 k-points, further k-points of its own for the field's response): 2.4 min on 16 vCPUs (AMD EPYC).", "pydefect, finite-size charge corrections, 14 runs: 2 to 4 s each on 4 vCPUs, summing to 31 s.", "Its runs, timed or not, include those on the perfect crystal, and any on an element, but not those behind its hull of competing phases."]}}